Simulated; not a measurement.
{"fragment": "CH2", "formula": "CH2", "covered_by": "CH3*, 8 in the cell, or 6.5 a nm²", "face": "tetragonal MoSi₂(112)", "about": "Part of a network of reactions for the thermal atomic layer deposition of MoSi2 on itself. The slab was cut from the crystal at rev-vdW-DF2's lattice (a = 3.215, c = 7.867 Å), and is 8.3 Å thick, with its lowest 57% of atoms held and Si outermost. In rev-vdW-DF2 it had the lowest surface energy of 19 endings of 9 low-index faces that aren't polar, each in its smallest cell, at chemical potentials midway between those of the film's equilibria with its two neighbouring solids. In rev-vdW-DF2's tests of this slab with Cl, CO and an adatom, a finer k-mesh than the energies' moved an energy of adsorption by up to 0.02 eV (1.8%), a wider cell (where the site was the same) by 0.03 eV (2.3%), and more held layers by 0.09 eV (7.4%), where the percentages are of those energies' mean size. Its outer atoms shift off their symmetric places, in patterns that lie within 0.02 eV a cell of one another. The film is taken to be this form of the crystal, though it may grow in another, or be amorphous.", "method": "Plane-wave PAW DFT in our DFT code. rev-vdW-DF2 made the structures and vibrations, from starts that learned potentials proposed, and r²SCAN+rVV10, optB88-vdW and RPBE are single points on those structures. optB88-vdW is close kin to rev-vdW-DF2, so their agreement shows little. RPBE has no dispersion, so it binds large fragments too weakly, to the slab and to each other. A star marks what is adsorbed. Energies are electronic, with no zero-point energy unless they say so. PET-MAD ran with D3 dispersion. The slab is Mo24Si60, with its lowest 48 atoms held, in a cell of 1.24 nm² by 25 Å, with a dipole correction. Its k-mesh is 2×2 shifted for structures and 3×3 for energies, which are extrapolated from a Gaussian smearing of 0.2 eV. Each energy had a search for lower electronic states. rev-vdW-DF2's also tested for a magnet, and the other methods have spin only where it found one. In a bond or a structure the slab's atoms are marked (s) and the layer's (l), and z is from the slab's highest atom under the layer alone. Atoms count as bonded within 1.22 times the sum of their covalent radii plus 0.1 Å, and hollows of different stacking aren't told apart. Wavenumbers are with the slab held still, so by the reduced mass the stretch of a bond to one of its atoms is too low, by up to about half where that atom is much the lighter. The layer is held still too, so the stretch of a heavy atom's bond to one of its light atoms can be several times too low. The layer's copies are spectators, and whatever the equation names is added to them. Every structure has that same count, which stay whole on the slab but are arranged anew, and its energy is taken against the layer alone, as its own search arranged it, which needn't be the lowest way. What is added can squeeze the spectators into the rest of a small cell, which can cost more than on a wide face at this coverage. Only a metal atom that is added, bare or in a complex, may bond to spectators, and not if one of its ligands is their like. Any other bond to one counts as another species, and so as another step. Whether such a layer would form, or last at a process's temperature, isn't tested here.", "the_layer_alone_in_rev-vdW-DF2": {"copies_by_their_bonds": {"C to 1 Si": 7, "C to 1 Mo and 1 Si; H to 1 Mo": 1}, "it_rebuilds_the_face": "It moves atoms of the slab by up to about 1.2 Å."}, "known_errors": ["Against 9 binding energies of H, O and small molecules on Ru, Rh and Ir, derived from measurements, the mean absolute error was 0.33 eV (29% of the mean size) in rev-vdW-DF2, 0.49 (43%) in r²SCAN+rVV10, 0.33 (29%) in optB88-vdW and 0.29 (25%) in RPBE. In rev-vdW-DF2, all of them were too strong. RPBE's error is mostly that of NH₃ and two alkanes, which it binds too weakly or not at all. In rev-vdW-DF2, 7 differences between them of over 0.2 eV (0.61 on average) were 25% off, and 100% had the right sign. So rev-vdW-DF2 missed our pass mark (0.2 eV and 25%, with differences under 50% off and 85% right in sign). Trends between faces are barely tested. No measured case had a halogen, a precursor or a large ligand, or was on Mo or a compound.", "That check is of clean faces. Among spectators only two values were checked, water's binding among O on Ru and CO's barrier to burning among O on Rh (with 0.44 of a layer, against the measured 0.5), and the mean absolute error was 0.18 eV (20% of the mean size) in rev-vdW-DF2, 0.33 (37%) in r²SCAN+rVV10, 0.18 (21%) in optB88-vdW and 0.27 (30%) in RPBE. These are too few for a pass.", "A lower arrangement may exist. A fragment that is no step's reactant has seldom had such a start.", "Of 161 random states and tops on covered faces, a search twice as long from another seed found one lower by over 0.1 eV for 29 (18%), by 1.12 eV at most, and only a higher one for 25. It found one for 1 of the 2 that had none.", "In 14 random cases with no spin in the narrower cells, VASP's r²SCAN+rVV10 gave the saddles' heights over their two ends within 0.008 eV of this program's on average (1.0% of their mean size), and 0.04 eV at worst."], "search": "The learned potential PET-MAD relaxed 124 starts, and then 64 changes to the lowest. Some were set aside, as a spectator broke up (24 starts); one of the slab's atoms left its site (4 starts). Another learned potential relaxed the lowest again. DFT relaxed 5 of the proposed structures.", "reaction": "CH4(g) → CH2* + H2(g)", "its_energy_eV": {"covered": {"rev-vdW-DF2": 0.87, "r²SCAN+rVV10": 0.87, "optB88-vdW": 0.88, "RPBE": 1.56, "range": "0.69 eV, 66% of their mean size (0.01 eV without RPBE)", "signs": "agree"}, "clean": {"rev-vdW-DF2": 0.59, "r²SCAN+rVV10": 0.59, "optB88-vdW": 0.58, "RPBE": 0.97}}, "rise_from_the_clean_face_eV": {"rev-vdW-DF2": 0.28, "r²SCAN+rVV10": 0.28, "optB88-vdW": 0.3, "RPBE": 0.59, "range": "0.31 eV, 86% of their mean size (0.02 eV without RPBE)", "signs": "agree"}, "in_rev-vdW-DF2": {"bonded": "C to 1 Mo and 2 Si; H to 1 Mo", "bonded_on_the_clean_face": "C to 2 Si", "bonds_to_the_slab_Å": {"C1–Si(s)": [1.88, 1.94], "C1–Mo(s)": [2.51], "H2–Mo(s)": [2.02]}, "own_bonds_Å": {"C1–H2": 1.18, "C1–H3": 1.1}, "bader_charge_e": -1.39, "bader_charges_e": {"C1": -1.41, "H2": -0.02, "H3": 0.05}, "work_function_eV": {"the_layer_alone": 4.03, "with_it": 3.98}, "wavenumbers_cm-1": "311 489 609 637 731 892 1457 2171 2931", "to_the_nearest_spectators_Å": ["H3–H(l) 2.34", "H3–H(l) 2.45", "H2–C(l) 2.84"], "structure_Å": "C1 0.00 0.00 0.31; H2 -0.29 -1.14 0.38; H3 -0.29 0.27 1.34; Mo(s) -0.15 -1.66 -1.56; Si(s) -1.08 0.90 -0.93; Si(s) 1.92 0.04 0.02; H(l) 0.95 2.23 1.66; H(l) -1.36 2.35 2.08; C(l) -1.74 -3.21 1.68"}, "notes_on_the_results": {"doubts": ["CH2*, with the layer, moves an atom of the slab by about 0.82 Å, so it doesn't simply lie on the face as that was cut."]}, "run_times": ["a search for a fragment's layers with the learned potential PET-MAD (156 atoms): 6,639 s on 16 vCPUs (AMD EPYC).", "anneals by molecular dynamics, and relaxations with a learned potential, and not DFT (116 atoms): 93 s on one shared H100.", "relaxations with a learned potential, and not DFT, 2 runs (116 to 119 atoms): 1 to 2 s each on one shared H100.", "rev-vdW-DF2 relaxation of a slab in our DFT code, 10 runs (116 to 119 atoms): 116 to 730 s each on 16 vCPUs (AMD EPYC, Intel Xeon).", "rev-vdW-DF2 single point on a slab in our DFT code, with a search for lower electronic states, 3 runs (116 to 119 atoms): 53 to 306 s each on 16 vCPUs (AMD EPYC, Intel Xeon).", "a search for a fragment's poses with the learned potential PET-MAD (87 atoms): 130 s on 16 vCPUs (AMD EPYC).", "a search for a fragment's poses among spectators with the learned potential PET-MAD (119 atoms): 1,044 s on 16 vCPUs (Intel Xeon).", "r²SCAN+rVV10 single point on a slab in our DFT code, with a search for lower electronic states, 2 runs (116 to 119 atoms): 126 to 146 s each on 16 vCPUs (AMD EPYC).", "optB88-vdW single point on a slab in our DFT code, with a search for lower electronic states, 2 runs (116 to 119 atoms): 48 to 69 s each on 16 vCPUs (AMD EPYC).", "RPBE single point on a slab in our DFT code, with a search for lower electronic states, 2 runs (116 to 119 atoms): 31 to 39 s each on 16 vCPUs (AMD EPYC).", "rev-vdW-DF2 force constants of an adsorbate by finite differences in our DFT code (119 atoms): 256 s on 16 vCPUs (AMD EPYC)."]}